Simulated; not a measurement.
{"reaction": "[Cu(H₂O)₆]²⁺ + C₂O₄²⁻ ⇌ [Cu(C₂O₄)(H₂O)₄] + 2 H₂O", "what": "Binding of C₂O₄²⁻, to give Cu(II) with 1 × oxalate, at a net charge of 0", "ligand": {"name": "oxalate", "as_a_neutral_molecule": "C₂H₂O₄", "SMILES_without_its_movable_protons,_and_with_its_donors_numbered": "[O-:1]C(=[O:2])C([O-:3])=[O:4]"}, "about": "An equilibrium in water at 25 °C and infinite dilution, of the sort that decides what wet etches, cleans and polishes dissolve and keep in solution. A complex here has one central atom, and is given in its lowest form found, with whatever number of bound waters that has. Ions and ligands are crossed to fill series, so many of these species would really precipitate, polymerise or react further, or form too slowly to be seen, and none of that is considered.", "series": ["Binding of C₂O₄²⁻, to give M(II) with 1 × oxalate, at a net charge of 0", "Binding of L, with a charge of −2, to give Cu(II) with 1 × L, at a net charge of 0", "Binding of C₂O₄²⁻, to give Cu(II) with n × oxalate, at a net charge of +2 − 2n"], "method": {"solvent": "There are two models of the water, both inside a continuum. The fuller one gives each solute 12 explicit outer waters, beyond any that are bound to its centre. The other has no outer waters. The continuum has no hydrogen bonds, and hydrates small or highly charged ions too weakly, so without outer waters a reaction that neutralises charge is often too favourable by many powers of ten.", "structures": "The learned potential OrbMol-v2, with a cheap continuum and corrections from DFT, searched the number of bound waters, the donors, the protons' places, the shape and the conformation. The lowest forms were then relaxed in B3LYP-D4 by PySCF, in C-PCM water with SMD's radii, with def2-SVP on H to F, def2-TZVP on heavier atoms (less the main groups' f functions), and diffuse functions on N, chalcogens and halogens. They were ranked by their free energy in ωB97M-V, the main method, less 8 kJ/mol for each bound water, which is our estimate of its gain from outer waters. The lowest was given outer waters, as were any close second and any likely form with one or two more bound waters, which may last only among outer ones. The lowest of those was then taken, by that method and the potential's vibrations, or by DFT's own where those were in doubt. It's used in every method. The model with no outer waters uses the form from which that cluster was begun, which needn't be its own lowest. Except under its clusters, a species is described below as it is with no outer waters.", "outer_waters": "The learned potential searched about 250 arrangements of the outer waters on that form, and B3LYP-D4 relaxed the whole of the likeliest cluster in which the solute keeps its protons and ligands. Its vibrations are from one-sided differences of DFT's forces, less the potential's estimate of their anharmonic error. A solute X has the chemical potential of X(H₂O)₁₂, less that of (H₂O)₁₂ at a twelfth of the liquid's concentration. One minimum so stands for the liquid's many arrangements. Bound waters may come off as it relaxes, which leaves more than 12 outer ones, and those further ones are subtracted at water's own chemical potential. The solute's conformation isn't searched again among the waters, so it may keep an inner hydrogen bond that they would really open. A free ligand, or an ion with only water's ligands, usually has the mean of two or three independent searches. Any CCSD(T) value with outer waters is ωB97M-V's, plus what CCSD(T) changes in the reaction without them, in which each proton is for this counted as H₃O⁺ less H₂O. There is none if a species has another form among the waters.", "free_energies": "All methods share the terms for nuclear motion: a rigid rotor with B3LYP-D4's unscaled harmonic vibrations, from differences of its forces, with Grimme's free-rotor entropy for modes under about 100 cm⁻¹. Small imaginary wavenumbers, which waters' nearly free turns often give, count as real. The terms include the spin's multiplicity and the symmetry number, which for a complex and its clusters is that of its donors on the nearest ideal polyhedron, halved if it's chiral and its ligand isn't. A linear complex has the whole molecule's, if that is larger. Other forms, conformers and orbital degeneracy aren't counted. Solutes are at 1 mol/L, and water is the pure liquid.", "energies": "Final energies are single points by PySCF, in the def2-TZVPD basis with density fitting, in SMD's continuum of water at 25 °C, with SMD18's radii for Br and I and at least 2 Å for each metal. Elements past Kr have def2's scalar-relativistic core potentials, and there is no other relativity, no spin–orbit coupling and no counterpoise correction. The second continuum is C-PCM, with 1.2 times the van der Waals radii (1.32 Å for H, and at least 2.4 Å for metals) and no surface tensions. The values in a vacuum are on the same structures. There most ions with two or more negative charges don't bind their last electrons, which only the basis holds in. Open shells are unrestricted. Several fillings of the centre's open shell were tried where its levels lie close.", "water": "With outer waters, a water molecule's chemical potential is the step from (H₂O)₁₂ to (H₂O)₁₃, by the means of about 16 searches of each. Without them, it's that of one molecule in the continuum, at 55.34 mol/L.", "properties": "Charges, spins and Wiberg's bond orders are of ωB97M-V's orbitals in SMD, in intrinsic atomic orbitals that are built on the free atoms' Hartree–Fock orbitals. The frontier levels are that calculation's too, where the lowest empty one is often a diffuse state, and the dipole is about the centre of mass.", "tests": "Of 464 species that were searched again with twice the starts, 13 came out over 14 kJ/mol lower with outer waters, which is 2.5 powers of ten in a constant, and 13 as much higher. The largest fall was 25 kJ/mol. Of 925 searches of outer waters on ions that had several, 1 ended over 25 kJ/mol above their middle one, or the lower of two. Such a stray is left out, but wouldn't be noticed in a complex with a ligand, which nearly always has only one. In 189 reactions with no outer waters, ωB97M-V/def2-QZVPPD was 2.9 kJ/mol from the main method on average (4.2% of their free energies' mean size). In 189 reactions with no outer waters, ωB97M-V by Psi4 was 0.9 kJ/mol from the main method on average (1.3% of their free energies' mean size).", "runs": "The runs below include those on rival forms, whose warnings needn't apply to the forms that are used."}, "results": [{"model": "with 12 outer waters", "equation": "[Cu(H₂O)₆]²⁺ + C₂O₄²⁻ ⇌ [Cu(C₂O₄)(H₂O)₄] + 2 H₂O", "known_error": "Against 553 binding constants that were measured, or follow from measured constants, ωB97M-V's values with 12 outer waters were 2.5 powers of ten off on average (50% of their mean size), with a mean error of +1.8. The other methods' average misses were: PBE0-D3(BJ) 3.3, r²SCAN-D4 2.9, CCSD(T) 2.5 (on 131). Between like-charged cases that differ only in the ion or the ligand, the 2741 changes were off by 67% of their measured mean size, and 92% of the 1754 of a power of ten or more had the right sign. Within one oxidation state, the 2708 changes were off by 67% of their measured mean size, and 92% of the 1736 of a power of ten or more had the right sign. The check of ωB97M-V, whose marks were 2 powers of ten, 50% and 85%, was missed. For the 172 with a ligand that we class, like this one, as binding by two donors, the mean error was +2.3, with a standard deviation of 1.8. For the 77 with this case's charges, the mean error was +2.1, with a standard deviation of 2.1. For the 59 with this ion, the mean error was +2.8, with a standard deviation of 2.0. For the 9 with this ligand, the mean error was +1.9, with a standard deviation of 1.5.", "scatter": "Independent searches of one solute's outer waters scatter by about 6 kJ/mol, which here is a standard deviation of about 1.3 in the value.", "log₁₀ K of binding": {"ωB97M-V": 10.4, "PBE0-D3(BJ)": 11.2, "r²SCAN-D4": 11.5}, "agreement": "The 3 methods agree in sign, and span 1.1, or 11% of ωB97M-V's value. They share the structures and the model of the water, whose errors aren't in that spread."}, {"model": "with no outer waters", "equation": "[Cu(H₂O)₆]²⁺ + C₂O₄²⁻ ⇌ [Cu(C₂O₄)(H₂O)₄] + 2 H₂O", "known_error": "Against 553 binding constants that were measured, or follow from measured constants, ωB97M-V's values with no outer waters were 9.3 powers of ten off on average (185% of their mean size), with a mean error of +9.3. The other methods' average misses were: PBE0-D3(BJ) 10.0, r²SCAN-D4 10.1, LC-ωPBE-D3(BJ) 10.4, CCSD(T) 9.1 (on 188). Between like-charged cases that differ only in the ion or the ligand, the 2741 changes were off by 121% of their measured mean size, and 93% of the 1754 of a power of ten or more had the right sign. Within one oxidation state, the 2708 changes were off by 120% of their measured mean size, and 93% of the 1736 of a power of ten or more had the right sign. The check of ωB97M-V, whose marks were 2 powers of ten, 50% and 85%, was missed. For the 172 with a ligand that we class, like this one, as binding by two donors, the mean error was +9.8, with a standard deviation of 4.6. For the 77 with this case's charges, the mean error was +10.2, with a standard deviation of 3.4. For the 59 with this ion, the mean error was +9.6, with a standard deviation of 5.4. For the 9 with this ligand, the mean error was +8.8, with a standard deviation of 1.9.", "log₁₀ K of binding": {"ωB97M-V": 18.5, "PBE0-D3(BJ)": 18.7, "r²SCAN-D4": 20.6, "LC-ωPBE-D3(BJ)": 19.5}, "agreement": "The 4 methods agree in sign, and span 2.1, or 11% of ωB97M-V's value. They share the structures and the model of the water, whose errors aren't in that spread.", "in_another_continuum": {"ωB97M-V in C-PCM": 25.7}}], "free_energy's_parts_kJ_per_mol": {"ωB97M-V energy in a vacuum": -1554.5, "ωB97M-V SMD solvation": 1469.1, "B3LYP-D4 nuclear motion, with spin and symmetry": -20.4, "total with no outer waters": -105.8, "ωB97M-V change to the model with outer waters": 46.7, "total with 12 outer waters": -59.1}, "species": [{"species": "[Cu(H₂O)₆]²⁺", "spin": "doublet", "spins_tried": ["doublet"], "ωB97M-V_⟨S²⟩": 0.751, "coordination_number": 6, "shape": "octahedral", "bonds_to_the_centre": [{"donor": "H₂O", "B3LYP-D4_lengths_Å": [2.022, 2.025, 2.027, 2.028, 2.302, 2.309], "ωB97M-V_bond_orders": [0.18, 0.18, 0.18, 0.18, 0.07, 0.07]}], "ωB97M-V_charges_e": {"Cu": 1.49, "H₂O, on average": 0.09}, "ωB97M-V_spin_on_the_centre": 0.81, "most_positive_proton": {"on": "O", "ωB97M-V_charge_e": 0.442, "B3LYP-D4_bond_length_Å": 0.973}, "ωB97M-V_levels_eV": {"highest filled": -11.1, "lowest empty": -1.126}, "ωB97M-V_dipole_D": 3.8, "ωB97M-V_SMD_solvation_energy_kJ_per_mol": -919.8, "B3LYP-D4_zero_point_energy_kJ_per_mol": 385.2, "B3LYP-D4_symmetric_stretch_of_the_bonds_to_the_centre_cm⁻¹": 373, "symmetry_number": 24, "searched": {"relaxations by the learned potential": 264, "constitutions ranked by DFT": 8, "forms that DFT began to relax": 6}, "other_forms": [{"form": "[Cu(H₂O)₅]²⁺", "spin": "doublet", "shape": "square pyramidal", "donors": {"H₂O": 5}, "free_energy_above_it_with_no_outer_waters_kJ_per_mol": {"ωB97M-V": 5.5, "PBE0-D3(BJ)": 2.9, "r²SCAN-D4": 5.8, "LC-ωPBE-D3(BJ)": -0.2}}, {"form": "[Cu(H₂O)₄]²⁺", "spin": "doublet", "shape": "square planar", "donors": {"H₂O": 4}, "free_energy_above_it_with_no_outer_waters_kJ_per_mol": {"ωB97M-V": 33.1, "PBE0-D3(BJ)": 29.0, "r²SCAN-D4": 35.6, "LC-ωPBE-D3(BJ)": 23.6}}], "its_clusters_with_outer_waters": [{"hydrogen_bonds_given_to_the_outer_waters": 12, "hydrogen_bonds_taken_from_them": 5, "ωB97M-V_charge_on_them_e": 0.58, "B3LYP-D4_bonds_to_the_centre_Å": {"H₂O": [2.018, 2.023, 2.03, 2.035, 2.403, 2.435]}, "ωB97M-V_chemical_potential_less_that_with_no_outer_waters_kJ_per_mol": -25.5}, {"hydrogen_bonds_given_to_the_outer_waters": 12, "hydrogen_bonds_taken_from_them": 4, "ωB97M-V_charge_on_them_e": 0.6, "B3LYP-D4_bonds_to_the_centre_Å": {"H₂O": [1.963, 1.994, 2.066, 2.082, 2.33, 2.508]}, "ωB97M-V_chemical_potential_less_that_with_no_outer_waters_kJ_per_mol": -27.8}, {"hydrogen_bonds_given_to_the_outer_waters": 12, "hydrogen_bonds_taken_from_them": 4, "ωB97M-V_charge_on_them_e": 0.62, "B3LYP-D4_bonds_to_the_centre_Å": {"H₂O": [2.004, 2.019, 2.022, 2.033, 2.425, 2.428]}, "ωB97M-V_chemical_potential_less_that_with_no_outer_waters_kJ_per_mol": -25.9}]}, {"species": "C₂O₄²⁻", "spin": "singlet", "ωB97M-V_most_negative_donor's_charge_e": -0.78, "ωB97M-V_levels_eV": {"highest filled": -8.676, "lowest empty": 1.176}, "ωB97M-V_dipole_D": 0.0, "ωB97M-V_SMD_solvation_energy_kJ_per_mol": -932.7, "B3LYP-D4_zero_point_energy_kJ_per_mol": 61.3, "symmetry_number": 4, "searched": {"relaxations by the learned potential": 176, "constitutions ranked by DFT": 1, "forms that DFT began to relax": 2}, "its_clusters_with_outer_waters": [{"hydrogen_bonds_given_to_the_outer_waters": 0, "hydrogen_bonds_taken_from_them": 8, "ωB97M-V_charge_on_them_e": -0.58, "ωB97M-V_chemical_potential_less_that_with_no_outer_waters_kJ_per_mol": -24.8}, {"hydrogen_bonds_given_to_the_outer_waters": 0, "hydrogen_bonds_taken_from_them": 8, "ωB97M-V_charge_on_them_e": -0.53, "ωB97M-V_chemical_potential_less_that_with_no_outer_waters_kJ_per_mol": -19.6}, {"hydrogen_bonds_given_to_the_outer_waters": 0, "hydrogen_bonds_taken_from_them": 8, "ωB97M-V_charge_on_them_e": -0.59, "ωB97M-V_chemical_potential_less_that_with_no_outer_waters_kJ_per_mol": -25.5}]}, {"species": "[Cu(C₂O₄)(H₂O)₄]", "spin": "doublet", "spins_tried": ["doublet"], "ωB97M-V_⟨S²⟩": 0.752, "coordination_number": 6, "shape": "octahedral", "opposite_each_other": ["H₂O and H₂O", "H₂O and carboxyl O of C₂O₄", "H₂O and carboxyl O of C₂O₄"], "bonds_to_the_centre": [{"donor": "carboxyl O of C₂O₄", "B3LYP-D4_lengths_Å": [1.967, 1.972], "ωB97M-V_bond_orders": [0.24, 0.23]}, {"donor": "H₂O", "B3LYP-D4_lengths_Å": [2.042, 2.053, 2.392, 2.399], "ωB97M-V_bond_orders": [0.15, 0.15, 0.06, 0.06]}], "ωB97M-V_charges_e": {"Cu": 1.42, "C₂O₄": -1.68, "H₂O, on average": 0.06}, "ωB97M-V_spin_on_the_centre": 0.76, "most_positive_proton": {"on": "O", "ωB97M-V_charge_e": 0.439, "B3LYP-D4_bond_length_Å": 0.972}, "ωB97M-V_levels_eV": {"highest filled": -9.841, "lowest empty": -0.438}, "ωB97M-V_dipole_D": 28.12, "ωB97M-V_SMD_solvation_energy_kJ_per_mol": -321.8, "B3LYP-D4_zero_point_energy_kJ_per_mol": 319.9, "symmetry_number": 2, "searched": {"relaxations by the learned potential": 660, "constitutions ranked by DFT": 77, "forms that DFT began to relax": 13}, "other_forms": [{"form": "[Cu(C₂O₄)(H₂O)₃]", "spin": "doublet", "shape": "square pyramidal", "donors": {"carboxyl O of C₂O₄": 2, "H₂O": 3}, "free_energy_above_it_with_no_outer_waters_kJ_per_mol": {"ωB97M-V": -3.3, "PBE0-D3(BJ)": -6.5, "r²SCAN-D4": -4.5, "LC-ωPBE-D3(BJ)": -8.9}}, {"form": "[Cu(C₂O₄)(H₂O)₂]", "spin": "doublet", "shape": "square planar", "donors": {"carboxyl O of C₂O₄": 2, "H₂O": 2}, "free_energy_above_it_with_no_outer_waters_kJ_per_mol": {"ωB97M-V": 5.0, "PBE0-D3(BJ)": -1.2, "r²SCAN-D4": 3.8, "LC-ωPBE-D3(BJ)": -5.3}}], "B3LYP-D4_harmonic_wavenumbers_cm⁻¹": "19 38 46 56 65 76 79 89 108 115 124 140 149 156 158 192 231 256 260 271 342 347 349 362 365 481 486 494 536 586 621 637 775 854 899 1311 1428 1572 1573 1574 1580 1673 1688 3739 3741 3766 3767 3814 3814 3845 3845", "B3LYP-D4_atoms_Å": "Cu 0.000 0.000 0.000; O -0.647 -1.522 -1.075; C -1.639 -2.137 -0.542; O -2.214 -3.115 -1.023; C -2.111 -1.547 0.829; O -1.442 -0.527 1.230; O -3.055 -2.061 1.432; O -1.387 1.517 -1.223; O 1.472 0.461 -1.354; O 0.535 1.559 1.205; O 1.631 -1.391 1.077; H -1.388 1.316 -2.172; H -1.097 2.442 -1.170; H 2.365 0.291 -1.008; H 1.471 1.396 -1.620; H 1.488 1.750 1.203; H 0.301 1.408 2.137; H 2.387 -0.917 1.455; H 2.027 -2.029 0.462", "forms_compared_with_outer_waters": {"about": "Each is from its own search, and as DFT left it. Their free energies are by ωB97M-V and the learned potential's vibrations, and are unsure by about 10 kJ/mol. ", "forms": [{"form": "[Cu(C₂O₄)(H₂O)₄]", "spin": "doublet", "shape": "octahedral", "donors": {"carboxyl O of C₂O₄": 2, "H₂O": 4}, "free_energy_kJ_per_mol": 0}, {"form": "[Cu(C₂O₄)(H₂O)₃]", "spin": "doublet", "shape": "square pyramidal", "donors": {"carboxyl O of C₂O₄": 2, "H₂O": 3}, "free_energy_kJ_per_mol": 3}]}, "its_clusters_with_outer_waters": [{"hydrogen_bonds_given_to_the_outer_waters": 7, "hydrogen_bonds_taken_from_them": 5, "ωB97M-V_charge_on_them_e": 0.16, "B3LYP-D4_bonds_to_the_centre_Å": {"carboxyl O of C₂O₄": [1.964, 2.025], "H₂O": [1.992, 2.053, 2.39, 2.405]}, "ωB97M-V_chemical_potential_less_that_with_no_outer_waters_kJ_per_mol": -21.1}], "the_first_cluster's_B3LYP-D4_atoms_Å": "Cu 0.000 0.000 0.000; O -1.281 -1.451 -0.592; C -2.138 -1.771 0.300; O -3.032 -2.617 0.177; C -2.001 -0.981 1.637; O -1.106 -0.066 1.622; O -2.717 -1.244 2.608; O -1.491 1.665 -0.846; O 1.180 0.049 -1.604; O 1.135 1.459 0.894; O 1.337 -1.803 0.863; H -1.097 2.315 -1.478; H -1.715 2.161 -0.029; H 1.603 -0.837 -1.753; H 0.765 0.305 -2.471; H 2.076 1.353 0.685; H 1.067 1.398 1.885; H 1.977 -1.490 1.542; H 1.856 -2.138 0.109; O 2.093 -2.483 -1.812; H 2.812 -2.738 -2.408; H 1.253 -2.815 -2.224; O 2.823 -0.826 2.977; H 2.208 -0.109 3.259; H 3.648 -0.371 2.751; O 0.097 0.765 -3.964; H 0.681 0.653 -4.728; H -0.667 0.136 -4.101; O -1.332 0.138 4.703; H -1.882 -0.306 4.019; H -1.905 0.823 5.079; O -1.994 2.568 1.768; H -1.303 3.157 2.107; H -1.663 1.664 1.957; O 0.966 1.160 3.578; H 0.120 0.819 3.970; H 1.258 1.880 4.158; O -1.949 -5.248 -2.840; H -2.735 -4.659 -2.713; H -2.041 -5.606 -3.736; O -0.420 -2.935 -2.706; H -0.863 -3.814 -2.766; H -0.795 -2.506 -1.900; O -3.439 0.259 -2.150; H -2.777 0.800 -1.651; H -4.045 0.903 -2.545; O -3.892 -3.383 -2.327; H -3.673 -2.652 -2.926; H -3.562 -3.086 -1.445; O -1.925 -0.992 -4.098; H -1.448 -1.738 -3.671; H -2.496 -0.604 -3.391; O -0.430 3.208 -2.838; H -0.199 2.394 -3.346; H 0.421 3.618 -2.618"}], "run_times": ["a search by a learned potential (OrbMol-v2, with a cheap continuum), with single points by B3LYP-D4 in C-PCM water in PySCF, 3 runs (3 to 19 atoms): 18 to 197 s each on 8 vCPUs (AMD EPYC).", "relaxation of the likeliest forms by B3LYP-D4 in C-PCM water, in PySCF, 2 runs (19 atoms): 597 to 927 s each on 8 vCPUs (AMD EPYC).", "a search by a learned potential (OrbMol-v2, with a cheap continuum), with single points and forces by B3LYP-D4 in C-PCM water in PySCF (19 atoms): 230 s on 8 vCPUs (AMD EPYC).", "relaxation of the likeliest forms by B3LYP-D4 in C-PCM water, in PySCF, 2 runs (3 to 6 atoms): 17 to 27 s each on 4 vCPUs (AMD EPYC).", "vibrations by B3LYP-D4 in C-PCM water, in PySCF, 2 runs (3 to 6 atoms): 5 to 36 s each on 4 vCPUs (AMD EPYC).", "def2-TZVPD single points in PySCF, in four functionals in SMD water, and in ωB97M-V also in C-PCM and a vacuum, 12 runs (3 to 19 atoms): 11 to 997 s each on 4 vCPUs (AMD EPYC, Intel Xeon).", "vibrations by B3LYP-D4 in C-PCM water, in PySCF, 6 runs (13 to 19 atoms): 98 to 493 s each on 16 vCPUs (AMD EPYC, Intel Xeon).", "a search of outer waters by a learned potential (OrbMol-v2, with a cheap continuum), 8 runs (42 to 55 atoms): 415 to 1,232 s each on 32 vCPUs (AMD EPYC, Intel Xeon).", "relaxation with outer waters by B3LYP-D4 in C-PCM water, in PySCF, 7 runs (42 to 55 atoms): 591 to 2,362 s each on 16 vCPUs (AMD EPYC, Intel Xeon).", "vibrations with outer waters by B3LYP-D4 in C-PCM water, in PySCF, 16 runs (42 to 55 atoms): 1,340 to 2,225 s each on 32 vCPUs (AMD EPYC, Intel Xeon).", "def2-TZVPD single points in PySCF, in three functionals in SMD water, 6 runs (42 to 55 atoms): 539 to 1,498 s each on 16 vCPUs (AMD EPYC).", "a search by a learned potential (OrbMol-v2, with a cheap continuum), with single points by B3LYP-D4 in C-PCM water in PySCF (22 atoms): 212 s on 16 vCPUs (Intel Xeon).", "a search by a learned potential (OrbMol-v2, with a cheap continuum), with single points and forces by B3LYP-D4 in C-PCM water in PySCF, 2 runs (22 atoms): 525 to 663 s each on 16 vCPUs (AMD EPYC).", "relaxation of the likeliest forms by B3LYP-D4 in C-PCM water, in PySCF (22 atoms): 653 s on 16 vCPUs (AMD EPYC).", "relaxation with outer waters by B3LYP-D4 in C-PCM water, in PySCF (55 atoms): 1,358 s on 32 vCPUs (AMD EPYC).", "def2-TZVPD single points in PySCF, in three functionals in SMD water, 2 runs (52 to 55 atoms): 1,079 to 1,250 s each on 32 vCPUs (AMD EPYC, Intel Xeon)."]}